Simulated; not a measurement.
{"formula": "Cu2Nb8O21", "space_group": "C2/m", "property": "surface energy and band edges", "of": {"face": "(0 0 1)", "terminations": ["O, with Nb at 1.77 Å beneath it as cut", "O, with O at 0.10 Å and Nb at 1.77 Å beneath it as cut"]}, "method": {"name": "r²SCAN on a slab", "program": "dft"}, "notes": ["The cut isn't flat, but goes round some atoms.", "The cut breaks 8.8 Nb–O (1.89 to 2.18 Å) bonds per nm², for the two new faces together.", "The slab's two sides differ, so its energy and stress are their means, and any pair of numbers is in the order of the terminations.", "The slab is bare and stoichiometric. A learned potential (PET-OMat) chose its cut.", "The remaining notes are on the crystal's structure and ground state.", "r²SCAN binds monovalent Cu in oxides too weakly against divalent Cu and the metal, by about 0.1 eV for each Cu atom in our test against measurement. So it makes Cu₂O unstable against CuO and Cu, though the real one is stable.", "r²SCAN puts Cu's and Ag's filled d levels too high, so such a compound's gap is typically 0.8 to 1.5 eV too narrow, and can close."], "caution": "Some of these results are doubtful; see the notes after them.", "values": {"mean_surface_energy_J_per_m2": null, "ionisation_energy_eV": null, "electron_affinity_eV": null}, "structure": {"cell": {"a": 10.575, "b": 6.433, "c": 10.192, "beta": 100.25}, "sites": [["Cu", "4g", 0, 0.2497, 0], ["Nb", "4i", 0.0015, 0, 0.6857], ["Nb", "4i", 0.2445, 0, 0.9353], ["Nb", "4i", 0.3008, 0, 0.2725], ["Nb", "4i", 0.3797, 0, 0.666], ["O", "2c", 0, 0, 0.5], ["O", "4i", 0.0508, 0, 0.8899], ["O", "4i", 0.2028, 0, 0.7248], ["O", "4i", 0.3368, 0, 0.4898], ["O", "4i", 0.4119, 0, 0.8909], ["O", "8j", 0.046, 0.3144, 0.688], ["O", "8j", 0.1579, 0.1838, 0.3129], ["O", "8j", 0.2297, 0.3197, 0.8927]], "relaxed_in": "r²SCAN", "starting_structure": "a measured one from the Crystallography Open Database", "slab": {"atoms": 93, "thickness_A": 30.1, "surface_cell": {"a": 6.19, "b": 6.19, "gamma": 62.6}}}, "ground_state": {"method": "r²SCAN", "program": "dft", "energy_above_hull_meV_per_atom": 12, "magnetic_order": "none"}, "notes_on_the_results": {"notes": ["As cut, the slab seems to have an electric field inside, from a polar cut or from charge that passes between its sides, and it wasn't relaxed. Another termination of this face needn't have one. Such a field tilts a slab's levels, and makes its energy depend on its thickness. So its figures are unreliable, and none is given as a value."], "on_the_method": {"known_error": "None applies, since it gives no value."}}, "run_times": {"this_property": ["The learned potential PET-OMat, first guess at the structure, which DFT may not use (31 atoms): 12 s on 4 vCPUs (AMD EPYC).", "The learned potential PET-OMat, screening and relaxations of candidate slabs, 4 runs (at most 128 atoms): from 4.2 min (1 face) to 17 min (13 faces) on 16 vCPUs (AMD EPYC), summing to 36 min.", "r²SCAN single point, 18 runs: from 14 s (31 atoms, 105 k-points) to 18 min (93 atoms, 81 k-points, cell with vacuum) on 16 vCPUs, summing to 45 min.", "r²SCAN single point, 4 runs (31 atoms): from 19 s (32 k-points) to 25 s (40 k-points) on 4 vCPUs (AMD EPYC), summing to 89 s.", "r²SCAN relaxation in a fixed cell, 6 runs (cell with vacuum): from 18 s (62 atoms, 6 k-points, 7 steps) to 3.2 min (186 atoms, 4 k-points, 8 steps) on 16 vCPUs, summing to 8.1 min.", "r²SCAN single point with band energies, 4 runs: from 10 s (31 atoms, 50 k-points, bands at 1 k-point) to 2.9 min (186 atoms, 4 k-points, bands at 14 k-points, cell with vacuum) on 16 vCPUs (AMD EPYC), summing to 6.1 min.", "r²SCAN single point with band energies (31 atoms, 24 k-points, bands at 1 k-point): 16 s on 4 vCPUs (AMD EPYC).", "HSE06 single point with band energies (31 atoms, 50 k-points, bands at 7 k-points): 89 s on 16 vCPUs (AMD EPYC).", "HSE06 single point (124 atoms, 4 k-points, cell with vacuum): 28 min on 32 vCPUs (AMD EPYC).", "HSE06 single point, 2 runs (62 atoms, 6 k-points, cell with vacuum): 33 to 88 min each on 16 vCPUs (AMD EPYC).", "Together these used 73 vCPU-hours.", "These runs were for 5 cuts of its faces together."]}}